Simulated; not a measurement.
{"material": "amorphous Al₀.₉La₀.₁O₁.₅ on monolayer MoS₂", "family": "amorphous insulators on monolayer channels", "design": {"channel": "MoS2", "host": "Al", "guest": "La", "share": 0.1, "nitrogen": 0}, "what": "one periodic stack of amorphous Al₀.₉La₀.₁O₁.₅ and monolayer MoS₂, with two interfaces", "formula": "Al47La5Mo12H8O82S24", "method": "A stack is periodic, with one perfect trigonal prismatic sheet of 12 formula units between the two faces of a film of the insulator. The film was melted and quenched alone by the learned potential PET-MAD, with every mass set to 25 u, and four hydrogens on each face, which extra anions balance (two H₂O in an oxide). Restraints kept it within 21 Å, the anions apart, and each hydrogen on an anion near its face. That potential, with D3's dispersion, laid the sheet on the film and set the stack's height. Then r²SCAN+rVV10 relaxed its atoms for up to about eight steps at Γ, and r²SCAN at one other k-point lined up the sheet and the film's middle by the potentials at their atoms. The insulator's edges are medians over 6 cells of the glass alone, which PET-MAD quenched and r²SCAN relaxed. They are from PBE0 with 1/ε∞ of exact exchange, in one snapshot of PET-MAD's zero-point and 300 K vibrations. The sheet is cut from the 2H crystal, as r²SCAN+rVV10 relaxes that. Its edges are the free sheet's in HSE06, each moved as spin–orbit coupling moves r²SCAN's. The code is our DFT code, but for the crystal, the spin–orbit shifts and the glass's ε∞, which are VASP's.", "check_against_measurements": {"summary": "This method failed its check, against 20 barriers for holes by photoemission on MoS₂ and WS₂ of one or more layers. A change of insulator was 1.31 eV off (root mean square), where 0.5 was allowed and predicting no change gives 1.28. The values were 1.0 eV off, and the worst, one each of TiO₂ and ZnO, 2.5 eV. Three changes of channel on silica were 0.95 eV off, against 0.57. Six conduction edges by internal photoemission were from 0.4 eV too low to 1.4 eV too high. These figures are from before hydrogen was tethered to the anions in the melt. The channel's gap, which the barrier for electrons subtracts, is unchecked, as are the density, the permittivity and the bonds.", "properties": {}}, "caveats": ["The barriers rest on the dipoles of the film's faces, which the potential and the assumed amount of hydrogen set, and the standard errors leave that out. The potential feels no long-range field, and nothing keeps a film unpolarised. So a stack's barriers are for the film's middle, between faces whose own can differ by 2 eV. An insulator that is grown on a sheet may meet it quite differently, and its screening of the sheet's gap isn't included.", "A stack has a gap if r²SCAN gives it over 0.3 eV at its one k-point. The others are averaged in, and the mean is unsound if they are the majority.", "By our own rule, a cell is partly crystallised if its cations' strongest Bragg peak is over half a perfect crystal's. Glassy ones have 0.15 to 0.4 of it, and some lie between.", "The hybrid's gaps of these glasses can miss those of real films by about 2 eV either way. Silica's is 9.9 eV against a measured 8.9 (Afanas'ev and Stesmans, 2000).", "The quick quench leaves defects in some films, such as molecules of water, or silicon with under four anions."], "against_photoemission": "This very pair wasn't compared. In the check's Al₂O₃ on monolayer MoS₂, the insulator's conduction edge over the channel's valence edge is 0.31 eV above one group's measured value, and the barrier for holes is 0.61 eV below one group's measured value. In the check's Al₂O₃ on multilayer MoS₂, the barrier for holes is within 0.1 eV of the median of 2 series of measurements (whose values span 0.0 eV). This design may miss by another amount.", "this_stack": {"electron_barrier_ev": 2.108, "hole_barrier_ev": 2.867, "r2scan_gap_at_one_k_point_ev": 2.039}, "mean_of_all_stacks": {"electron_barrier_ev": 2.324, "hole_barrier_ev": 2.651, "percent_with_a_gap": 100.0}, "partly_crystallised": false, "strongest_bragg_peak_of_the_cations": 0.149, "closest_pair_across_without_hydrogen": {"atoms": "S–O", "angstrom": 2.8}, "hydrogens_on_no_anion": 0, "oxygens_with_two_or_more_hydrogens": 0, "quench_ps": 13.8, "structure_from_learned_potential": {"lattice_angstrom": [[11.0, 0.0, 0.0], [-5.5, 9.526, 0.0], [0.0, 0.0, 25.363]], "sites_fractional": [["Mo", 0.1645, 0.6523, 0.0667], ["S", 0.832, 0.3191, 0.0051], ["S", 0.8317, 0.3197, 0.1277], ["Mo", 0.332, 0.985, 0.0671], ["S", 0.9979, 0.6528, 0.0053], ["S", 0.9971, 0.6508, 0.128], ["Mo", 0.1644, 0.1513, 0.0678], ["S", 0.8323, 0.8196, 0.0054], ["S", 0.8303, 0.8188, 0.1282], ["Mo", 0.3323, 0.4856, 0.0673], ["S", 0.9992, 0.152, 0.0059], ["S", 0.997, 0.1521, 0.1285], ["Mo", 0.499, 0.8195, 0.0661], ["S", 0.1649, 0.4845, 0.0059], ["S", 0.1643, 0.4859, 0.1281], ["Mo", 0.4991, 0.3198, 0.0671], ["S", 0.1634, 0.983, 0.0074], ["S", 0.1646, 0.984, 0.129], ["Mo", 0.6651, 0.6525, 0.0666], ["S", 0.3316, 0.318, 0.0067], ["S", 0.3325, 0.3196, 0.1287], ["Mo", 0.8312, 0.9856, 0.0668], ["S", 0.4982, 0.6516, 0.0054], ["S", 0.4992, 0.6539, 0.128], ["Mo", 0.6654, 0.1526, 0.0665], ["S", 0.3317, 0.8192, 0.005], ["S", 0.3329, 0.8184, 0.1275], ["Mo", 0.8316, 0.4857, 0.0664], ["S", 0.4978, 0.1528, 0.0056], ["S", 0.4998, 0.1538, 0.1278], ["Mo", 0.9967, 0.8171, 0.0675], ["S", 0.6645, 0.4856, 0.0054], ["S", 0.6661, 0.4872, 0.128], ["Mo", 0.9974, 0.3181, 0.0669], ["S", 0.6655, 0.9863, 0.0051], ["S", 0.6643, 0.9857, 0.1277], ["O", 0.3262, 0.0423, 0.5904], ["O", 0.1049, 0.8391, 0.6417], ["La", 0.5422, 0.0466, 0.3273], ["O", 0.4537, 0.8022, 0.5291], ["Al", 0.0578, 0.478, 0.8291], ["O", 0.4053, 0.8277, 0.8539], ["Al", 0.7082, 0.4486, 0.7017], ["Al", 0.1327, 0.3542, 0.5547], ["O", 0.1398, 0.2047, 0.5365], ["O", 0.3256, 0.3802, 0.6597], ["Al", 0.3536, 0.2669, 0.4109], ["O", 0.374, 0.0302, 0.3738], ["O", 0.6731, 0.8604, 0.7988], ["La", 0.081, 0.006, 0.3504], ["Al", 0.79, 0.0362, 0.4386], ["O", 0.7848, 0.1208, 0.3814], ["O", 0.0793, 0.3265, 0.6223], ["O", 0.3744, 0.3463, 0.7805], ["O", 0.5328, 0.7118, 0.6646], ["O", 0.6251, 0.5121, 0.3097], ["O", 0.2809, 0.3761, 0.4051], ["O", 0.5702, 0.5579, 0.5835], ["O", 0.1255, 0.5731, 0.8886], ["O", 0.3173, 0.7708, 0.6377], ["O", 0.4023, 0.9992, 0.2442], ["Al", 0.0748, 0.0858, 0.7652], ["Al", 0.6476, 0.1492, 0.6246], ["O", 0.3924, 0.664, 0.3974], ["Al", 0.8786, 0.2313, 0.7677], ["Al", 0.2263, 0.5031, 0.4082], ["O", 0.1506, 0.8478, 0.8756], ["O", 0.9591, 0.3031, 0.707], ["O", 0.1806, 0.7521, 0.5483], ["O", 0.5182, 0.3052, 0.4243], ["O", 0.1156, 0.8794, 0.2806], ["O", 0.5187, 0.7, 0.2957], ["O", 0.0536, 0.9322, 0.5296], ["Al", 0.3054, 0.9854, 0.4358], ["O", 0.6891, 0.1606, 0.767], ["O", 0.8914, 0.6637, 0.5724], ["La", 0.1049, 0.052, 0.6116], ["Al", 0.9932, 0.435, 0.4687], ["Al", 0.8456, 0.9424, 0.8128], ["O", 0.9354, 0.9308, 0.8699], ["Al", 0.9387, 0.2649, 0.357], ["O", 0.6154, 0.8843, 0.4394], ["Al", 0.5649, 0.1423, 0.7193], ["O", 0.8082, 0.1657, 0.6115], ["Al", 0.9704, 0.6655, 0.6328], ["O", 0.9592, 0.7725, 0.3631], ["La", 0.7642, 0.7773, 0.5398], ["O", 0.5394, 0.6025, 0.483], ["Al", 0.4958, 0.798, 0.8058], ["O", 0.1997, 0.0823, 0.809], ["O", 0.1642, 0.8284, 0.4485], ["O", 0.2245, 0.5024, 0.3313], ["O", 0.4194, 0.2849, 0.5303], ["O", 0.8623, 0.3389, 0.3146], ["O", 0.9376, 0.9092, 0.7617], ["O", 0.5973, 0.1509, 0.561], ["Al", 0.3874, 0.1978, 0.8025], ["O", 0.9724, 0.5735, 0.4919], ["Al", 0.8246, 0.6753, 0.4064], ["La", 0.7695, 0.7759, 0.6974], ["O", 0.8647, 0.8924, 0.6254], ["Al", 0.2482, 0.8402, 0.2639], ["Al", 0.6638, 0.6902, 0.3135], ["O", 0.9472, 0.0344, 0.4443], ["O", 0.5311, 0.2224, 0.8369], ["O", 0.4257, 0.1774, 0.7321], ["Al", 0.3944, 0.323, 0.7121], ["O", 0.7803, 0.4961, 0.3908], ["Al", 0.9419, 0.7392, 0.2922], ["O", 0.1495, 0.6446, 0.7966], ["Al", 0.4644, 0.8245, 0.6781], ["Al", 0.8358, 0.5064, 0.5379], ["Al", 0.2484, 0.8643, 0.6026], ["O", 0.2298, 0.5298, 0.6969], ["O", 0.2277, 0.1044, 0.441], ["O", 0.2051, 0.1252, 0.9145], ["Al", 0.2694, 0.6161, 0.7582], ["Al", 0.1431, 0.3389, 0.6875], ["O", 0.8271, 0.3819, 0.5821], ["Al", 0.4788, 0.3445, 0.3023], ["Al", 0.7927, 0.2282, 0.5368], ["O", 0.1961, 0.5457, 0.4736], ["Al", 0.2793, 0.6729, 0.5234], ["O", 0.5921, 0.2752, 0.3023], ["O", 0.7213, 0.4329, 0.7677], ["O", 0.0286, 0.5409, 0.6406], ["O", 0.6858, 0.473, 0.5036], ["O", 0.9828, 0.323, 0.5218], ["O", 0.3431, 0.8128, 0.3136], ["Al", 0.9234, 0.3428, 0.6349], ["O", 0.4098, 0.7995, 0.7439], ["O", 0.5623, 0.4735, 0.6922], ["Al", 0.6979, 0.3025, 0.8098], ["O", 0.6666, 0.2809, 0.6725], ["O", 0.4087, 0.6121, 0.7964], ["O", 0.1741, 0.6924, 0.2237], ["Al", 0.0888, 0.0748, 0.4865], ["O", 0.057, 0.2135, 0.3302], ["O", 0.4423, 0.0338, 0.4831], ["Al", 0.5499, 0.9518, 0.4934], ["O", 0.8728, 0.7379, 0.4705], ["Al", 0.2261, 0.7535, 0.8572], ["Al", 0.0446, 0.7644, 0.4996], ["O", 0.6824, 0.7039, 0.3861], ["O", 0.1553, 0.4127, 0.7964], ["O", 0.8244, 0.8007, 0.2841], ["O", 0.2528, 0.5389, 0.573], ["Al", 0.6878, 0.3839, 0.4443], ["O", 0.7367, 0.0629, 0.5039], ["O", 0.7882, 0.3176, 0.4737], ["O", 0.3576, 0.3923, 0.2701], ["Al", 0.5269, 0.4635, 0.5225], ["Al", 0.4853, 0.5373, 0.6424], ["O", 0.5472, 0.0128, 0.672], ["O", 0.3225, 0.2366, 0.3402], ["O", 0.0312, 0.3917, 0.4063], ["O", 0.882, 0.346, 0.8217], ["O", 0.9426, 0.1244, 0.7938], ["Al", 0.1302, 0.9887, 0.8713], ["Al", 0.3702, 0.6753, 0.327], ["O", 0.8893, 0.567, 0.2794], ["O", 0.8382, 0.6111, 0.6796], ["Al", 0.3199, 0.4416, 0.8199], ["Al", 0.5501, 0.7018, 0.4275], ["Al", 0.7537, 0.4422, 0.319], ["O", 0.1505, 0.1861, 0.7101], ["Al", 0.4409, 0.1412, 0.5385], ["Al", 0.2042, 0.5858, 0.6336], ["O", 0.3145, 0.4009, 0.8852], ["Al", 0.2361, 0.3472, 0.3292], ["H", 0.0777, 0.6256, 0.2323], ["H", 0.4104, 0.0571, 0.2146], ["H", 0.9298, 0.4131, 0.2918], ["H", 0.3996, 0.4876, 0.2568], ["H", 0.232, 0.2207, 0.9046], ["H", 0.3918, 0.4426, 0.9094], ["H", 0.9012, 0.9243, 0.9056], ["H", 0.1277, 0.5438, 0.9245]]}, "structure_after_r2scan": {"lattice_angstrom": [[11.0, 0.0, 0.0], [-5.5, 9.526, 0.0], [0.0, 0.0, 25.363]], "sites_fractional": [["Mo", 0.1619, 0.641, 0.0709], ["S", 0.8291, 0.3073, 0.009], ["S", 0.8283, 0.3067, 0.1323], ["Mo", 0.3287, 0.9733, 0.0706], ["S", 0.995, 0.641, 0.0094], ["S", 0.9945, 0.639, 0.1326], ["Mo", 0.162, 0.1399, 0.0712], ["S", 0.8296, 0.8077, 0.0095], ["S", 0.8278, 0.8069, 0.1329], ["Mo", 0.3288, 0.474, 0.0712], ["S", 0.9959, 0.1401, 0.0095], ["S", 0.9952, 0.1405, 0.1328], ["Mo", 0.4956, 0.8073, 0.07], ["S", 0.1618, 0.4737, 0.0095], ["S", 0.1617, 0.4743, 0.1326], ["Mo", 0.4955, 0.308, 0.0706], ["S", 0.1604, 0.9717, 0.0105], ["S", 0.1628, 0.9732, 0.1331], ["Mo", 0.6621, 0.6405, 0.0708], ["S", 0.3281, 0.3071, 0.01], ["S", 0.3292, 0.3073, 0.1327], ["Mo", 0.8288, 0.9739, 0.0711], ["S", 0.4952, 0.6395, 0.009], ["S", 0.4957, 0.6413, 0.1324], ["Mo", 0.6623, 0.1404, 0.0703], ["S", 0.3281, 0.8069, 0.0086], ["S", 0.33, 0.8072, 0.1316], ["Mo", 0.8283, 0.4736, 0.0707], ["S", 0.4949, 0.1407, 0.0088], ["S", 0.4962, 0.1417, 0.1314], ["Mo", 0.9949, 0.8063, 0.0717], ["S", 0.6621, 0.4742, 0.009], ["S", 0.662, 0.4741, 0.1325], ["Mo", 0.9951, 0.3068, 0.0709], ["S", 0.6631, 0.9741, 0.0088], ["S", 0.6613, 0.9737, 0.1322], ["O", 0.3293, 0.0461, 0.5876], ["O", 0.109, 0.8433, 0.6392], ["La", 0.5385, 0.0501, 0.329], ["O", 0.4547, 0.8063, 0.5293], ["Al", 0.0573, 0.4827, 0.8287], ["O", 0.4037, 0.8343, 0.8525], ["Al", 0.7114, 0.4546, 0.7001], ["Al", 0.1352, 0.3579, 0.5545], ["O", 0.1424, 0.2082, 0.5374], ["O", 0.3273, 0.3853, 0.6598], ["Al", 0.3616, 0.274, 0.4115], ["O", 0.35, 0.0231, 0.3704], ["O", 0.6715, 0.8649, 0.7976], ["La", 0.1041, 0.003, 0.3518], ["Al", 0.7927, 0.039, 0.438], ["O", 0.7838, 0.1215, 0.3807], ["O", 0.0811, 0.333, 0.6219], ["O", 0.3751, 0.353, 0.7794], ["O", 0.5334, 0.7173, 0.6639], ["O", 0.6285, 0.5104, 0.308], ["O", 0.289, 0.3823, 0.4056], ["O", 0.5732, 0.5646, 0.5824], ["O", 0.1284, 0.5786, 0.8881], ["O", 0.3174, 0.7738, 0.6359], ["O", 0.4023, 0.998, 0.2448], ["Al", 0.0739, 0.0912, 0.7651], ["Al", 0.6478, 0.1542, 0.6229], ["O", 0.3944, 0.6673, 0.3955], ["Al", 0.8779, 0.2373, 0.7665], ["Al", 0.2285, 0.5044, 0.4072], ["O", 0.1454, 0.8493, 0.874], ["O", 0.9578, 0.3081, 0.7058], ["O", 0.1835, 0.758, 0.5446], ["O", 0.523, 0.2957, 0.4219], ["O", 0.1153, 0.8756, 0.2773], ["O", 0.5104, 0.6856, 0.2913], ["O", 0.0517, 0.9347, 0.5291], ["Al", 0.305, 0.9893, 0.4355], ["O", 0.6885, 0.1655, 0.7658], ["O", 0.8948, 0.6684, 0.57], ["La", 0.11, 0.0563, 0.6119], ["Al", 0.9956, 0.4377, 0.4675], ["Al", 0.8436, 0.9475, 0.8122], ["O", 0.9343, 0.9394, 0.8697], ["Al", 0.9418, 0.2627, 0.3564], ["O", 0.619, 0.885, 0.4397], ["Al", 0.5648, 0.148, 0.7178], ["O", 0.8085, 0.1691, 0.6106], ["Al", 0.9719, 0.6709, 0.6311], ["O", 0.9511, 0.7728, 0.358], ["La", 0.77, 0.7872, 0.5378], ["O", 0.5416, 0.6052, 0.481], ["Al", 0.4945, 0.8034, 0.8048], ["O", 0.1995, 0.0893, 0.8094], ["O", 0.154, 0.8384, 0.4447], ["O", 0.224, 0.5002, 0.3309], ["O", 0.4242, 0.2908, 0.5284], ["O", 0.8678, 0.3417, 0.3148], ["O", 0.9378, 0.9139, 0.7625], ["O", 0.5992, 0.1539, 0.5586], ["Al", 0.3869, 0.2035, 0.8015], ["O", 0.9731, 0.5764, 0.4899], ["Al", 0.8226, 0.6773, 0.4036], ["La", 0.77, 0.7806, 0.6972], ["O", 0.868, 0.8944, 0.625], ["Al", 0.2497, 0.837, 0.2638], ["Al", 0.6607, 0.6861, 0.309], ["O", 0.9495, 0.0392, 0.4456], ["O", 0.5302, 0.2282, 0.8363], ["O", 0.4254, 0.1832, 0.7311], ["Al", 0.4011, 0.3329, 0.7115], ["O", 0.7823, 0.4987, 0.3892], ["Al", 0.9378, 0.7395, 0.2874], ["O", 0.1484, 0.649, 0.7959], ["Al", 0.4637, 0.8296, 0.6768], ["Al", 0.8373, 0.5095, 0.5363], ["Al", 0.2511, 0.8678, 0.5995], ["O", 0.2294, 0.5337, 0.6965], ["O", 0.236, 0.1142, 0.4434], ["O", 0.1962, 0.1219, 0.9172], ["Al", 0.2681, 0.6198, 0.7577], ["Al", 0.1422, 0.3423, 0.6872], ["O", 0.8271, 0.3848, 0.5807], ["Al", 0.4817, 0.3456, 0.3003], ["Al", 0.7958, 0.2317, 0.5356], ["O", 0.1986, 0.5512, 0.472], ["Al", 0.2815, 0.6757, 0.5223], ["O", 0.5941, 0.2743, 0.3003], ["O", 0.7189, 0.4335, 0.7659], ["O", 0.0296, 0.5456, 0.6385], ["O", 0.6873, 0.4746, 0.5017], ["O", 0.9863, 0.3282, 0.5215], ["O", 0.3486, 0.8145, 0.3134], ["Al", 0.9241, 0.3469, 0.6336], ["O", 0.4083, 0.8027, 0.7426], ["O", 0.5665, 0.4819, 0.6909], ["Al", 0.6969, 0.3063, 0.8093], ["O", 0.6655, 0.2856, 0.6708], ["O", 0.4061, 0.617, 0.7974], ["O", 0.1755, 0.6836, 0.2266], ["Al", 0.0921, 0.0802, 0.4866], ["O", 0.0609, 0.21, 0.3314], ["O", 0.4439, 0.0335, 0.4807], ["Al", 0.5531, 0.9538, 0.4931], ["O", 0.8708, 0.7405, 0.4679], ["Al", 0.2248, 0.7587, 0.8559], ["Al", 0.0422, 0.7668, 0.498], ["O", 0.6796, 0.7036, 0.3822], ["O", 0.1541, 0.4171, 0.7957], ["O", 0.8146, 0.7904, 0.2754], ["O", 0.2546, 0.5429, 0.5722], ["Al", 0.6922, 0.3861, 0.4428], ["O", 0.7396, 0.065, 0.5036], ["O", 0.7916, 0.3194, 0.4723], ["O", 0.3585, 0.3909, 0.2686], ["Al", 0.5314, 0.4699, 0.5217], ["Al", 0.4865, 0.5434, 0.6409], ["O", 0.5474, 0.018, 0.6708], ["O", 0.3307, 0.2438, 0.3407], ["O", 0.0338, 0.3892, 0.4062], ["O", 0.8814, 0.3511, 0.821], ["O", 0.9399, 0.129, 0.7928], ["Al", 0.1279, 0.9922, 0.8711], ["Al", 0.3697, 0.6723, 0.3249], ["O", 0.8919, 0.5672, 0.277], ["O", 0.8417, 0.6174, 0.6786], ["Al", 0.3183, 0.4454, 0.8198], ["Al", 0.5516, 0.703, 0.4254], ["Al", 0.7577, 0.4428, 0.3173], ["O", 0.1451, 0.188, 0.709], ["Al", 0.4444, 0.1461, 0.5359], ["Al", 0.2046, 0.5885, 0.6328], ["O", 0.3124, 0.3982, 0.8844], ["Al", 0.2383, 0.3462, 0.3286], ["H", 0.0775, 0.6217, 0.2352], ["H", 0.4092, 0.0608, 0.2172], ["H", 0.9366, 0.4159, 0.2922], ["H", 0.4017, 0.4885, 0.2572], ["H", 0.2285, 0.2189, 0.9079], ["H", 0.3802, 0.4496, 0.9113], ["H", 0.9082, 0.9529, 0.9047], ["H", 0.1322, 0.5503, 0.9238]]}, "definitions": "The barrier for holes is the channel's valence edge less the insulator's, and that for electrons is the insulator's conduction edge less the channel's. By our own rule, the glass's valence edge passes over one filled level for every 20 anions, which in oxides usually puts it 0.2 to 0.7 eV under the highest, and with nitrogen can put it further. Its conduction edge passes over up to as many empty levels that are spread over fewer than ten atoms.", "run_times": ["r²SCAN and HSE06 on the channel in our DFT code, 2 runs (3 to 12 atoms): 8 to 30 s each on 16 vCPUs (AMD EPYC, Intel Xeon).", "melt, quench and vibrations of the glass with PET-MAD, 6 runs (120 atoms): 2,777 to 2,895 s each on 4 vCPUs (AMD EPYC).", "r²SCAN relaxation of the glass in our DFT code, 6 runs (120 atoms): 106 to 367 s each on 16 vCPUs (AMD EPYC, Intel Xeon).", "levels of the glass in our DFT code, once with HSE06 and twice with dielectric-dependent PBE0, 6 runs (120 atoms): 172 to 497 s each on 16 vCPUs (AMD EPYC, Intel Xeon).", "melt and quench of the film with PET-MAD, 16 runs (142 atoms): 2,081 to 4,354 s each on 4 vCPUs (AMD EPYC).", "relaxation of the sheet on the film with PET-MAD and D3, 16 runs (178 atoms): 449 to 817 s each on 4 vCPUs (AMD EPYC).", "r²SCAN+rVV10 relaxation of the stack in our DFT code, 16 runs (178 atoms): 58 to 168 s each on 16 vCPUs (AMD EPYC, Intel Xeon)."]}